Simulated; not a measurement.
{"formula": "Ca2RhP", "space_group": "R3m", "property": "relaxed structure and formation energy", "method": {"name": "r²SCAN+rVV10", "program": "dft", "known_error": "On layered crystals in our tests, it missed measured formation enthalpies by 0.08 eV per atom and volumes by 1.9% on average. Its competing phases and elements may have used any of our builds. Put on one zero, their energies agreed within 0.13 meV per atom in nine of ten, but about one magnetic run in fifty ended in another state."}, "notes": ["A learned potential took the relaxation's first steps, and DFT finished it. No distortion of lower symmetry was looked for, except any that an order of spins or orbitals brings, so the crystal may be unstable against one.", "The hull is built from a list of measured and predicted phases of these elements, in the same method. Most of those were relaxed by a learned potential and then loosely by DFT, which in a few left the potential's cell as it was.", "In our tests the cohesive energies of 22 transition metals missed by 0.4 eV per atom on average, and a compound carries its elements' errors in proportion.", "The states at the Fermi level are averaged over about 0.1 eV.", "A label such as Ca1 counts that element's sites, in the structure's order.", "The formation energy is relative to fcc Ca, fcc Rh and black P (measured enthalpies usually start from red P or else from white P, which lies higher).", "Our list of phases has no other structure of this formula, so none was compared."], "structure": {"cell": {"a": 4.04, "c": 22.434}, "sites": [["Ca", "3a", 0, 0, 0], ["Ca", "3a", 0, 0, 0.1688], ["Rh", "3a", 0, 0, 0.4173], ["P", "3a", 0, 0, 0.7515]], "relaxed_in": "r²SCAN+rVV10", "before_relaxation": {"source": "a calculated one from the Alexandria database", "space_group": "R3m", "cell": {"a": 4.067, "c": 22.416}, "sites": [["Ca", "3a", 0, 0, 0], ["Ca", "3a", 0, 0, 0.1702], ["Rh", "3a", 0, 0, 0.4179], ["P", "3a", 0, 0, 0.7524]]}}, "values": {"formation_energy_eV_per_atom": -0.873, "energy_above_hull_meV_per_atom": 124, "cohesive_energy_eV_per_atom": 4.32, "band_gap_eV": 0.0, "states_at_fermi_level_per_eV_per_atom": 0.61, "unenhanced_sommerfeld_coefficient_mJ_per_K2_per_mol_of_atoms": 1.43, "density_g_per_cm3": 3.36, "volume_Å3_per_atom": 26.43, "magnetic_order": "none", "dimensions_of_bonding": 2, "is_polar": true, "nearest_neighbours_Å": {"Rh–P": 2.33, "Ca–P": 3.0, "Ca–Rh": 3.0}, "neighbours": {"Ca1": "3 Rh at 3.00 Å and 3 P at 3.01 Å", "Ca2": "3 P at 3.00 Å and 3 Rh at 3.01 Å", "Rh": "3 P at 2.33 Å and 6 Ca (3 at 3.00 and 3 at 3.01 Å) [RhP₃ trigonal plane]", "P": "3 Rh at 2.33 Å and 6 Ca (3 at 3.00 and 3 at 3.01 Å)"}, "shortest_distances_of_other_pairs_Å": {"Ca–Ca": 3.79}, "lowest_mixture_of_other_formulas": [{"formula": "Ca5P3", "space_group": "P6_3/mcm", "share_of_atoms": 0.5, "formation_energy_eV_per_atom": -1.28, "structure_is_by_analogy": true}, {"formula": "CaRh2", "space_group": "P6_3/mmc", "share_of_atoms": 0.281, "formation_energy_eV_per_atom": -0.424, "structure_is_by_analogy": true}, {"formula": "Ca3Rh2P2", "space_group": "Pbcm", "share_of_atoms": 0.219, "formation_energy_eV_per_atom": -1.089, "structure_is_from": "Alexandria"}], "energy_above_that_mixture_meV_per_atom": 124}, "notes_on_the_results": {"notes": ["Through its 3 P, each Ca shares a face with 1 Ca, edges with 3 Rh, and corners with 12 Ca (Ca–P–Ca 84 to 134°) and 3 Rh. Through its 3 P, Rh shares edges with 6 Ca, and corners with 6 Ca and 6 Rh (Rh–P–Rh 120°).", "The strongest bonds, judged by their lengths, form layers, and the shortest contact between those is Ca–Ca at 4.37 Å.", "No lower state came from starting with parallel or opposed spins."]}, "run_times": {"relaxation_and_ground_state": ["The learned potential PET-MAD, first guess at the structure, which DFT may not use (4 atoms): 8 s on 4 vCPUs (AMD EPYC).", "r²SCAN+rVV10 single point, 5 runs: from 7 s (4 atoms, 392 k-points, light settings) to 14 s (8 atoms, 196 k-points, spin-polarised, light settings) on 4 vCPUs (Intel Xeon), summing to 53 s.", "r²SCAN+rVV10 single point, 2 runs (8 atoms, 196 k-points, spin-polarised, light settings): 12 s each on 16 vCPUs (Intel Xeon).", "r²SCAN+rVV10 relaxation (4 atoms, 392 k-points, 6 steps): 23 s on 4 vCPUs (Intel Xeon).", "r²SCAN+rVV10 relaxation (4 atoms, 2,646 k-points, 6 steps): 52 s on 16 vCPUs (Intel Xeon).", "r²SCAN+rVV10 single point with band energies (4 atoms, 500 k-points, bands at 213 k-points): 17 s on 4 vCPUs (Intel Xeon).", "Together these used 27 vCPU-minutes."]}}